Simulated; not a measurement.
{"property": "capture of carriers at a defect's level", "host": "monoclinic HfO₂", "formula": "HfO2", "space_group": "P2_1/c", "defect": "F on a site of O next to S on a site of O", "symbol": "F_O–S_O", "level": "(+1/0)", "lies_on": "site 2 of O's 2 kinds (3 Hf at a mean 2.08 Å in the crystal) and site 2 of O's 2 kinds (3 Hf at a mean 2.08 Å in the crystal)", "series": ["Capture at the levels of F_O–S_O in monoclinic HfO₂", "Capture at the (+1/0) level of F_O in monoclinic HfO₂, alone and with a neighbouring defect", "Capture at the (+1/0) level of S_O in monoclinic HfO₂, alone and with a neighbouring defect"], "method": "Every value is calculated by DFT, and not measured, in our plane-wave PAW DFT code. Each is under its method's name: the screened hybrid HSE06; DD-r²SCAN, which is r²SCAN with a share of 1/ε∞ = 0.22 of unscreened exact exchange; the middle-range hybrid HISS; or plain r²SCAN, whose gap is too narrow. The cell has 144 sites, on r²SCAN's lattice, with one mean-value k-point and smooth cutoffs centred on 510 eV (HSE06 and HISS) and 570 eV (DD-r²SCAN and r²SCAN). Each charge's start came from a search of many sites, shapes and spins in r²SCAN and HSE06, on an earlier build. HSE06 relaxed those starts. To find two states that a downhill path joins, one charge's structure is then given the other charge and relaxed. Each method relaxed both states at those spins, and followed each along the line through the minima, with closed shells kept unpolarised. Lower electronic states were searched for at both minima's structures, and not at the other points. The points take a looser SCF tolerance than the default, which moved a test's energy by under 0.2 meV. Where the carrier leaves its orbital on the defect, the difference of the two curves is extended as a straight line. Levels have Kumagai and Oba's correction (Phys. Rev. B 89, 195205), and count from that method's own band edges. The ions beyond the cell are added, as a second vibration that a point charge displaces, to the relaxation energies, Huang–Rhys factors, light, barriers and cross-sections. Cross-sections follow Alkauskas, Yan and Van de Walle (Phys. Rev. B 90, 075202), on each method's anharmonic curves. All take HSE06's electron–phonon coupling with the bands within 26 meV of the edge, uncorrected for the cell's charge, and a point charge's Sommerfeld factor at HSE06's harmonic mean mass. That analysis is by our own code. There is no spin–orbit coupling, dispersion term, vibrational entropy or narrowing of the gap by vibrations.", "lab_check": {"result": "This kind missed most of the marks that were set before it was compared with measurements. Only its levels passed. The figures are HSE06's, mostly for Si, Ge and GaN, and no gate oxide or silicon nitride was checked.", "levels": "Passed in HSE06 and DD-r²SCAN, and missed in the other two. 55 of 57 were found, and missed by 0.13 eV on average (10% of the gap), and by up to 0.67. DD-r²SCAN's missed by 0.13, HISS's by 0.18 and r²SCAN's by 0.28. Differences within a host missed by 0.14 eV, which is 90% of their mean size, though those over 0.2 eV had the right sign in 93% of pairs. The only three in oxides (Ga₂O₃ and ZnO) were all about 0.4 eV too shallow (34 to 71% of their depth). HSE06's gaps of GaN and AlN are 8% too narrow, and the other hybrids' 5 to 16% too wide. Oxides' gaps may be further off.", "relaxation_energies": "Missed. 20 were too large by 0.17 eV on average (53% of the measured mean), as an offset and not a factor, and the other hybrids' were larger still. In GaN about 0.07 eV of that comes from how the measured ones are defined. Changes within a host were good to 28%, and those over 0.1 eV had the right sign in 96% of pairs. Ten phonon energies were 37% too low, largely as they leave out the ions beyond the cell.", "light": "Missed. All 16 energies were too low, by 0.45 eV on average (17%; DD-r²SCAN's missed by 12% and HISS's by 11%) and by up to 1.3 in ZnO, though changes over 0.2 eV within a host all had the right sign. Ten widths in GaN were within 11% on average, but their order was unreliable.", "cross_sections": "Missed badly. 30 of 44 got a value. The 16 that release under three times their relaxation energy were off by a median factor of 10, and by up to 10⁵. The other 14 were off by a median factor of about 6,000, and by up to 10¹⁰ or more, nearly all too low, as were all 7 at attractive centres.", "barriers": "Missed. The cross-sections' own had a value for only 11, which missed by 0.02 eV on average, or as much as their size. Of the 16 classical barriers on the curves, 8 were under 0.1 eV, and the rest were 0.12 to 2.3 eV. So a high barrier or a small cross-section here doesn't show that the real capture is slow."}, "known_error": "A random sample, of 69 levels of 25 defects, was repeated in HSE06 in a cell about twice as large, at one k-point. In gaps over 2 eV the levels moved by 0.3% of the gap on average, the relaxation energies by 1.5% of their mean and the barriers by 5% of theirs. In narrower gaps those were 1.3%, 7% and 27%, the last mostly in a few cases. Cross-sections typically moved under twofold, but at worst by over 10⁵ (in Ge). By the later, fuller set of those repeats, about one in nine distances between the minima, and one in seven Huang–Rhys factors, moved by 10% or more. Searching 26 crossings in all coordinates changed their barriers by about 20% of their mean, and lowered 5 by over 0.1 eV. In a small cell, VASP's HSE06 repeated 172 sums of the two relaxation energies to 0.3% of their mean in the wider gaps, and to 0.5% in the narrower. In one more it ended in another electronic state, and was 55% higher. A barrier that rests on an extended curve is rough. Searching 61 defects again, with three times the random moves, found a lower state at 7 of their 183 stable charges (4%).", "definitions": "Q is the mass-weighted distance along the straight line from the higher charge's minimum (x = 0) to the lower's (x = 1). A charge's relaxation energy is its energy at the other's structure above its own minimum. Its phonon energy is from the cell's curvature along Q about that minimum, and its Huang–Rhys factor counts the phonons in its relaxation. A barrier on the curves is the least classical energy at which the two states meet, with the carrier at its band's edge. Tunnelling or a crossing off the line can make a real activation energy far lower, and a repulsive centre's field adds to it. Marcus's is (released − λ)²/4λ, for the mean relaxation energy λ, where the two are within twofold. A capture is inverted if it releases more than the final charge's relaxation energy. Light's energies are vertical ones, between the level and that band's edge. They're given where they lie in the gap and both charges keep the carrier on the defect, and don't show that it glows. A width is at half height, for a Gaussian. It takes one vibration along the line for all those in the cell, and so is narrower than they would give wherever soft and stiff ones both take part. A cross-section is for direct capture by many phonons alone, into one final structure, and is the coefficient over √(3kT/m), with the density-of-states mass. It leaves out capture through excited or hydrogen-like states, other vibrations, Auger capture and light, so a real one can be far larger. The carrier is taken to be in its band, though many oxides trap holes by themselves. A host's atom between the sites, with an empty site beside it, has sometimes just swung aside by about 1 Å, with its bonds whole. A small v is a vacancy.", "notes_with_values_in_HSE06_unless_they_name_another_method": ["In this host HSE06 traps a hole with no defect, about 0.11 eV from its band's edge. So a defect binds one only by as much as its level is deeper than that.", "Some of these results are doubtful; see the notes after them."], "band_gap_eV": {"HSE06": 5.72, "DD-r²SCAN": 6.58, "HISS": 6.58, "r²SCAN": 4.59}, "level_above_valence_band_eV": {"HSE06": 5.4, "DD-r²SCAN": 5.9, "HISS": 6.13, "r²SCAN": 4.54}, "distance_between_the_minima_u½Å": {"HSE06": 2.45, "DD-r²SCAN": 2.67, "HISS": 2.55, "r²SCAN": 1.97}, "longest_move_of_an_atom_Å": {"HSE06": 0.2, "DD-r²SCAN": 0.2, "HISS": 0.2, "r²SCAN": 0.16}, "part_of_each_relaxation_energy_from_ions_beyond_the_cell_eV": 0.28, "states": [{"charge": 1, "net_spin_μB": 0, "structure_in_HSE06": "One F lies 0.41 Å from a 3-fold site of O, with 3 Hf at 2.19 to 2.32 Å, 5 O at 2.47 to 2.71 Å and 1 S at 2.65 Å. One S lies 0.79 Å from a 3-fold site of O, with 4 Hf at 2.38 to 3.00 Å, 1 F at 2.65 Å and 7 O at 2.72 to 3.03 Å. Those two atoms are 2.65 Å apart. Only an atom's twelve nearest neighbours are counted, and others may be as near as the last.", "relaxation_energy_eV": {"HSE06": 0.97, "DD-r²SCAN": 1.09, "HISS": 1.07, "r²SCAN": 0.73}, "phonon_energy_meV": {"HSE06": 31, "DD-r²SCAN": 31, "HISS": 32, "r²SCAN": 31}, "Huang_Rhys_factor": {"HSE06": 26.0, "DD-r²SCAN": 30.0, "HISS": 28.0, "r²SCAN": 18.0}}, {"charge": 0, "net_spin_μB": 1, "structure_in_HSE06": "One F lies 0.34 Å from a 3-fold site of O, with 3 Hf at 2.14 to 2.30 Å, 5 O at 2.48 to 2.75 Å and 1 S at 2.63 Å. One S lies 0.75 Å from a 3-fold site of O, with 4 Hf at 2.40 to 3.02 Å, 1 F at 2.63 Å and 7 O at 2.73 to 3.01 Å. Those two atoms are 2.63 Å apart. Only an atom's twelve nearest neighbours are counted, and others may be as near as the last.", "relaxation_is_a_rough_one_from_an_extended_curve_in": "HSE06, DD-r²SCAN, HISS and r²SCAN", "relaxation_energy_eV": {"HSE06": 0.73, "DD-r²SCAN": 0.85, "HISS": 0.73, "r²SCAN": 0.58}, "phonon_energy_meV": {"HSE06": 27, "DD-r²SCAN": 27, "HISS": 29, "r²SCAN": 20}, "Huang_Rhys_factor": {"HSE06": 20.0, "DD-r²SCAN": 24.0, "HISS": 19.0, "r²SCAN": 18.0}}], "electron_capture": {"reaction": "F_O–S_O(+1) + e⁻ → F_O–S_O(0)", "centre": "attractive", "energy_released_eV": {"HSE06": 0.32, "DD-r²SCAN": 0.68, "HISS": 0.44, "r²SCAN": 0.04}, "barrier_rests_on_an_extended_curve_in": "HSE06, DD-r²SCAN, HISS and r²SCAN", "barrier_on_the_curves_eV": {"HSE06": 0.06, "DD-r²SCAN": 0.01, "HISS": 0.04}, "Marcus's_barrier_eV": {"HSE06": 0.08, "DD-r²SCAN": 0.02, "HISS": 0.06, "r²SCAN": 0.14}, "absorbed_light_that_frees_the_carrier_eV": {"HSE06": 1.28, "DD-r²SCAN": 1.76, "HISS": 1.52, "r²SCAN": 0.77}, "doubts_on_the_cross_section": "A value over 2.7e-14 cm² passes what s-wave scattering allows at 300 K, so it only shows that the capture is very fast.", "direct_multiphonon_cross_section_at_300_K_cm²": {"HSE06": 1.3e-13, "DD-r²SCAN": 1.1e-12, "HISS": 4.6e-13, "r²SCAN": 6.6e-15}, "its_range_among_the_hybrids_in_decades": 0.9, "in_HSE06": {"coupling_eV_per_u½Å": 0.085, "coupling_taken_at": "F_O–S_O(0)", "Sommerfeld_factor_at_300_K": 10.0, "coefficient_at_300_K_cm³_per_s": 1.2e-06, "cross_section_cm²": {"150 K": 1.6e-13, "450 K": 1.2e-13}, "its_activation_energy_near_300_K_eV": 0.0}}, "hole_capture": {"reaction": "F_O–S_O(0) + h⁺ → F_O–S_O(+1)", "centre": "neutral", "energy_released_eV": {"HSE06": 5.4, "DD-r²SCAN": 5.9, "HISS": 6.13, "r²SCAN": 4.54}, "barrier_rests_on_an_extended_curve_in": "r²SCAN", "barrier_on_the_curves_eV": {"HSE06": "over 2.5", "DD-r²SCAN": "over 2.5", "HISS": "over 2.5", "r²SCAN": "over 2.5"}, "Marcus's_barrier_eV": {"HSE06": "over 2.5", "DD-r²SCAN": "over 2.5", "HISS": "over 2.5", "r²SCAN": "over 2.5"}, "emitted_light_eV": {"HSE06": 4.44, "DD-r²SCAN": 4.82, "HISS": 5.06, "r²SCAN": 3.82}, "its_width_at_0_K_eV": {"HSE06": 0.52, "DD-r²SCAN": 0.53, "HISS": 0.53, "r²SCAN": 0.5}, "doubts_on_the_cross_section": "In HSE06 the capture releases over three times its relaxation energy, where one vibration gives far too little, and other routes usually take over.", "direct_multiphonon_cross_section_at_300_K_cm²": {"HSE06": "under 1e-24", "DD-r²SCAN": "under 1e-24", "HISS": "under 1e-24", "r²SCAN": "under 1e-24"}, "in_HSE06": {"coupling_eV_per_u½Å": 0.018, "coupling_taken_at": "F_O–S_O(0)", "Sommerfeld_factor_at_300_K": 1.0}}, "agreement_between_methods": {"the_level_lies": {"in the gap's upper half": "HSE06, DD-r²SCAN, HISS and r²SCAN"}, "the_lower_barrier_on_the_curves_is": {"the electron's": "HSE06, DD-r²SCAN, HISS and r²SCAN"}, "the_electron's_capture_is": {"not inverted": "HSE06, DD-r²SCAN, HISS and r²SCAN"}, "the_hole's_capture_is": {"inverted": "HSE06, DD-r²SCAN, HISS and r²SCAN"}, "range_of_λ_among_the_hybrids_as_percent_of_its_mean": 13}, "atoms_in_HSE06": {"orbital_that_takes_the_carrier": "By Löwdin's projections at x = 0.5 and one k-point, which can make like atoms differ, it has 38% on Hf3 (mostly d), 12% on Hf6 (mostly d) and 8% on Hf7 (mostly d), and 10% on the half of the atoms that is furthest from the defect.", "bonds_and_near_distances_that_change_most_Å_from_+1_to_0": ["Hf3–Hf6 3.34 → 3.17", "Hf7–O9 2.264 → 2.124", "Hf3–O8 2.106 → 2.202", "O10–Hf3 2.064 → 2.152", "Hf3–O9 2.069 → 2.149", "Hf1–S1 3.432 → 3.478", "Hf6–O1 2.280 → 2.234"], "columns": "atom | place at x = 0, in Å from the defect's middle | move to x = 1, in Å | moments at x = 0 and 1, in μB | Bader charges likewise", "nearest_atoms": ["F1 | 0.50 1.22 0.11 | -0.07 -0.02 0.07 | 0.00 0.02 | -0.82 -0.82", "S1 | -0.50 -1.22 -0.11 | 0.03 -0.03 -0.01 | 0.00 0.02 | -1.17 -1.19", "Hf1 | -1.52 2.05 -0.03 | -0.01 0.00 0.01 | 0.00 0.01 | 2.78 2.78", "Hf2 | 1.07 1.61 2.23 | 0.00 0.00 0.02 | 0.00 0.01 | 2.78 2.78", "Hf3 | 1.78 -0.62 -0.48 | 0.01 0.11 -0.03 | 0.00 0.40 | 2.67 2.39", "Hf4 | -1.56 -3.38 0.10 | 0.01 0.00 -0.01 | 0.00 0.01 | 2.69 2.67", "O1 | 2.58 0.45 1.18 | 0.03 0.02 0.06 | 0.00 0.03 | -1.40 -1.42", "O2 | -0.69 2.59 1.87 | -0.01 0.01 0.02 | 0.00 0.00 | -1.36 -1.37", "Hf5 | -1.00 -0.98 -2.63 | 0.02 0.00 0.01 | 0.00 0.01 | 2.71 2.70", "O3 | -0.29 3.54 -0.70 | 0.00 -0.01 0.00 | 0.00 0.00 | -1.35 -1.35", "O4 | 2.13 3.12 1.00 | -0.03 0.00 0.01 | 0.00 0.00 | -1.40 -1.41", "O5 | 0.80 0.02 -2.29 | 0.00 0.04 0.00 | 0.00 0.01 | -1.36 -1.37", "O6 | -2.53 -2.19 -1.64 | -0.01 0.00 -0.01 | 0.00 0.00 | -1.41 -1.41", "O7 | -0.84 -2.80 2.12 | 0.00 0.00 0.00 | 0.00 0.00 | -1.35 -1.36", "O8 | 2.19 -2.09 0.98 | 0.01 0.01 0.02 | 0.00 0.01 | -1.40 -1.40", "O9 | 3.15 0.58 -1.45 | 0.17 -0.01 -0.10 | 0.00 0.05 | -1.40 -1.44", "Hf6 | 3.73 2.04 0.01 | -0.06 -0.05 -0.02 | 0.00 0.16 | 2.77 2.67", "O10 | 2.58 -2.13 -1.63 | 0.01 -0.03 0.00 | 0.00 0.02 | -1.40 -1.41", "Hf7 | 4.18 -1.03 -2.66 | -0.02 0.00 0.01 | 0.00 0.05 | 2.77 2.74"]}, "curves_in_HSE06": {"columns": "x | Q in u½Å | the cell's energy in eV above its own minimum, of F_O–S_O(+1) | of F_O–S_O(0). Brackets mark a point that the curve leaves out, as one charge's electrons are changing their state there or before it, and a dash one that wasn't obtained.", "points": ["-1.95 | -4.78 | 2.603 | (2.801)", "-1.44 | -3.51 | 1.401 | (1.623)", "-0.94 | -2.30 | 0.600 | (0.841)", "-0.45 | -1.11 | 0.140 | (0.391)", "0.00 | 0.00 | 0.000 | (0.230)", "0.25 | 0.61 | 0.043 | (0.186)", "0.50 | 1.22 | 0.170 | 0.105", "0.75 | 1.83 | 0.383 | 0.030", "1.00 | 2.45 | 0.682 | 0.000", "1.56 | 3.80 | 1.648 | 0.177", "2.01 | 4.91 | 2.745 | 0.616", "2.49 | 6.10 | 4.212 | 1.408", "3.00 | 7.34 | 6.049 | 2.604"]}, "host_crystal": {"primitive_cell_Å": ["5.1136 0.0000 -0.0068", "0.0000 5.1816 0.0000", "-0.8647 0.0000 5.2237"], "supercell_matrix": [[-1, 2, -1], [1, 2, 1], [2, -1, -1]], "nearest_image_Å": 12.4, "means_over_directions_in_r²SCAN": {"optical_permittivity": 4.55, "static_permittivity": 17.6, "mean_longitudinal_optical_phonon_meV": 83}, "masses_of_one_band_and_valley_in_HSE06": {"electron": {"density_of_states": 1.6, "harmonic_mean": 1.3}, "hole": {"density_of_states": 3.1, "harmonic_mean": 2.7}}}, "notes_on_the_results": {"notes_with_values_in_HSE06_unless_they_name_another_method": ["F_O–S_O(0) is never the lowest charge (a negative U), by at least 0.05 eV: +1 and -1 are equal at 5.35 eV from the valence band's edge."]}, "run_times": ["HSE06 relaxation and search for lower electronic states in our DFT code, 3 runs (144 atoms): 31 to 40 s each on one H100.", "HSE06 in our DFT code: both charges' relaxations, the points of both curves, and the searches for lower electronic states (144 atoms): 272 s on one H100.", "HSE06 relaxation of the perfect supercell, and band edges in the primitive cell, in our DFT code (144 atoms): 19 s on one H200.", "HSE06 electron–phonon couplings with the band edges in our DFT code (144 atoms): 121 s on one H100.", "DD-r²SCAN in our DFT code: both charges' relaxations, the points of both curves, and the searches for lower electronic states (144 atoms): 332 s on one H100.", "DD-r²SCAN relaxation of the perfect supercell, and band edges in the primitive cell, in our DFT code (144 atoms): 26 s on one H200.", "HISS in our DFT code: both charges' relaxations, the points of both curves, and the searches for lower electronic states (144 atoms): 308 s on one H100.", "HISS relaxation of the perfect supercell, and band edges in the primitive cell, in our DFT code (144 atoms): 49 s on one H200.", "r²SCAN in our DFT code: both charges' relaxations, the points of both curves, and the searches for lower electronic states (144 atoms): 1,503 s on 32 vCPUs (AMD EPYC 9755).", "r²SCAN relaxation of the perfect supercell, and band edges in the primitive cell, in our DFT code (144 atoms): 21 s on 32 vCPUs (AMD EPYC)."]}